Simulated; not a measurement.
{"formula": "K3Y3ZrTe8", "space_group": "R-3m", "property": "relaxed structure and formation energy", "method": {"name": "r²SCAN+rVV10", "program": "dft"}, "notes": ["A learned potential took the relaxation's first steps, and DFT finished it. No distortion of lower symmetry was looked for, except any that an order of spins or orbitals brings, so the crystal may be unstable against one.", "The values with spin–orbit coupling rest on a further run, with no atom moved. All the others leave it out.", "The hull is built from a list of measured and predicted phases of these elements, in the same method. Most of those were relaxed by a learned potential and then loosely by DFT, which in a few left the potential's cell as it was.", "In our tests the cohesive energies of 22 transition metals missed by 0.4 eV per atom on average, and a compound carries its elements' errors in proportion.", "A label such as Te1 counts that element's sites, in the structure's order.", "The formation energy is relative to bcc K, hcp Y (ferromagnetic in r²SCAN+rVV10, unlike the real metal; the moments lower that metal by about 40 meV per Y atom), ω-Zr (lower in r²SCAN+rVV10 than its usual form) and trigonal Te.", "Our list of phases has no other structure of this formula, so none was compared.", "Without spin–orbit coupling, a narrow gap in r²SCAN+rVV10 of a compound of Sb, Te, Hg or Tl can be too wide as well as too narrow.", "With spin–orbit coupling a gap in r²SCAN+rVV10 is usually too narrow, so it needn't be nearer the real one than the gap without."], "values": {"formation_energy_eV_per_atom": -1.517, "energy_above_hull_meV_per_atom": 27, "cohesive_energy_eV_per_atom": 4.3, "band_gap_eV": 1.02, "gap_is_direct": true, "least_direct_gap_eV": 1.02, "density_g_per_cm3": 4.57, "volume_Å3_per_atom": 36.27, "magnetic_order": "none", "formation_energy_with_spin_orbit_eV_per_atom": -1.509, "band_gap_with_spin_orbit_eV": 0.73, "least_direct_gap_with_spin_orbit_eV": 0.73, "dimensions_of_bonding": 3, "is_polar": false, "nearest_neighbours_Å": {"Zr–Te": 2.96, "Y–Te": 3.07, "K–Te": 3.46}, "neighbours": {"K": "6 Te (2 at 3.46 and 4 at 3.47 Å) [KTe₆ octahedron, angles 75 to 105°]", "Y": "6 Te (2 at 3.07 and 4 at 3.08 Å) [YTe₆ octahedron, angles 85 to 95°]", "Zr": "6 Te at 2.96 Å [ZrTe₆ octahedron]", "Te1": "3 Y at 3.07 Å and 3 K at 3.46 Å", "Te2": "1 Zr at 2.96 Å, 2 Y at 3.08 Å and 2 K at 3.47 Å"}, "lowest_mixture_of_other_formulas": [{"formula": "KYTe2", "space_group": "R-3m", "share_of_atoms": 0.8, "formation_energy_eV_per_atom": -1.666, "structure_is_from": "the Materials Project"}, {"formula": "ZrTe2", "space_group": "P-3m1", "share_of_atoms": 0.2, "formation_energy_eV_per_atom": -1.057, "structure_is_from": "the Materials Project"}], "energy_above_that_mixture_meV_per_atom": 27}, "structure": {"cell": {"a": 8.724, "c": 24.762}, "sites": [["K", "9d", 0.5, 0, 0.5], ["Y", "9e", 0.5, 0, 0], ["Zr", "3a", 0, 0, 0], ["Te", "6c", 0, 0, 0.2625], ["Te", "18h", 0.1606, 0.8394, 0.0685]], "relaxed_in": "r²SCAN+rVV10", "before_relaxation": {"source": "a calculated one from the Alexandria database", "space_group": "R-3m", "cell": {"a": 8.778, "c": 25.33}, "sites": [["K", "9d", 0.5, 0, 0.5], ["Y", "9e", 0.5, 0, 0], ["Zr", "3a", 0, 0, 0], ["Te", "6c", 0, 0, 0.2635], ["Te", "18h", 0.1603, 0.8397, 0.0673]]}}, "notes_on_the_results": {"notes": ["Through its 6 Te, Y shares edges with 4 Y and 2 Zr. Through its 6 Te, Zr shares edges with 6 Y. That count leaves out K.", "No moments survive from a start with parallel spins.", "The band gap is direct, at Γ."], "on_the_method": {"known_error": "On compounds with a large volume per atom in our tests, it missed measured formation enthalpies by 0.06 eV per atom and volumes by 1.7% on average. Its competing phases and elements may have used any of our builds. Put on one zero, their energies agreed within 0.13 meV per atom in nine of ten, but about one magnetic run in fifty ended in another state."}}, "run_times": {"relaxation_and_ground_state": ["The learned potential PET-MAD, first guess at the structure, which DFT may not use (15 atoms): 12 s on 4 vCPUs (Intel Xeon).", "r²SCAN+rVV10 single point, 2 runs (15 atoms): 11 s (16 k-points) and 36 s (25 k-points, spin-polarised) on 4 vCPUs (Intel Xeon).", "r²SCAN+rVV10 relaxation, 2 runs (15 atoms): 11 s (25 k-points, 6 steps) and 14 s (108 k-points, 2 steps) on 16 vCPUs (Intel Xeon).", "r²SCAN+rVV10 single point with band energies (15 atoms, 25 k-points, bands at 28 k-points): 12 s on 16 vCPUs (Intel Xeon).", "r²SCAN+rVV10 single point with band energies (15 atoms, 25 k-points, bands at 3 k-points): 12 s on 4 vCPUs (Intel Xeon).", "r²SCAN+rVV10+SOC single point with band energies, 2 runs (15 atoms, 16 k-points): 14 s (bands at 7 k-points) and 24 s (with a search for the band edges over many further k-points) on 16 vCPUs (Intel Xeon).", "Together these used 25 vCPU-minutes."]}}